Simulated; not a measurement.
{"formula": "SbXe2F9", "space_group": "Cc", "property": "Mössbauer parameters", "of": {"nucleus": "121Sb"}, "method": {"name": "r²SCAN+rVV10", "program": "dft", "known_error": "In our tests its isomer shifts missed 16 measured ones by 0.5 mm/s on average, and its quadrupole couplings missed 83 measured ones of various elements, three of them Sb's, by 10% in the median."}, "notes": ["The parameters are for atoms at rest. Velocities are for the γ ray of 37.13 keV. The coupling is eQVzz, for the ground level's tabulated quadrupole moment Q of −543 mb (Stone, IAEA, INDC(NDS)-0833, 2021).", "The isomer shift is against InSb, from the density at the nucleus by a straight line that is fitted to the measured shifts of 16 sites. In our tests that line put InSb itself at +0.47 mm/s, and not at zero. How well it ranks similar crystals hasn't been tested.", "Spin–orbit coupling is left out, which can move the gradients at and beside Sb and Xe. In our tests it moved some heavy elements' by next to nothing, and Bi's in Bi₂Se₃ by over half.", "The remaining notes are on the crystal's structure and ground state.", "In a crystal of molecules, the gap in r²SCAN+rVV10 was typically 35 to 45% narrower than by G₀W₀ in our tests.", "With spin–orbit coupling a gap in r²SCAN+rVV10 is usually too narrow, so it needn't be nearer the real one than the gap without."], "structure": {"cell": {"a": 14.197, "b": 8.089, "c": 9.732, "beta": 130.21}, "sites": [["Sb", "4a", 0, 0.1249, 0], ["Xe", "4a", 0.1724, 0.4174, 0.5299], ["Xe", "4a", 0.3054, 0.0954, 0.9556], ["F", "4a", 0.0349, 0.1041, 0.5516], ["F", "4a", 0.0674, 0.1642, 0.2399], ["F", "4a", 0.0891, 0.461, 0.8068], ["F", "4a", 0.1602, 0.158, 0.0769], ["F", "4a", 0.2825, 0.2935, 0.7877], ["F", "4a", 0.3354, 0.0796, 0.6153], ["F", "4a", 0.3404, 0.3989, 0.4255], ["F", "4a", 0.4355, 0.4099, 0.2613], ["F", "4a", 0.4691, 0.1453, 0.4492]], "relaxed_in": "r²SCAN+rVV10", "starting_structure": "a calculated one from the Materials Project"}, "values": {"sites": {"Sb": {"isomer_shift_mm_per_s": 9.94, "quadrupole_coupling_mm_per_s": 0.77, "Vzz_1e21_V_per_m2": -1.75, "asymmetry": 0.73, "Vzz_axis": "at 24° to its shortest bond (to F)"}}}, "ground_state": {"method": "r²SCAN+rVV10", "program": "dft", "energy_above_hull_meV_per_atom": 0, "magnetic_order": "none"}, "notes_on_the_results": {"notes": ["By Löwdin's projections, Sb's valence shell holds 0.87 s and 1.46 p electrons, of which the p orbital along the axis of Vzz holds 0.49 electrons, and the two across it 0.49 each on average. These counts move charge from anions to cations, so they compare only between sites with like neighbours, and to about 0.03 electron. In our tests an imbalance of under 0.2 electron followed the gradient poorly. In a few test crystals an s electron was worth about −19 mm/s of shift, and a p electron +1."]}, "run_times": {"this_property": ["r²SCAN+rVV10 single point with electric field gradients (24 atoms, 96 k-points): 49 s on 16 vCPUs (AMD EPYC).", "r²SCAN+rVV10 single point (24 atoms, 96 k-points): 50 s on 16 vCPUs (AMD EPYC).", "Together these used 26 vCPU-minutes."]}}